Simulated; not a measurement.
{"formula": "Nb2PdIn", "space_group": "Pmma", "property": "optical response and colour of a metal", "method": {"name": "r²SCAN", "program": "dft", "known_error": "In our tests on 21 metals, its reflectance near 633 nm missed the measured one by 4 percentage points in the median, but by 19 to 28 in copper, TiN and AuAl₂, and in an earlier test by 38 in VN."}, "notes": ["The spectrum is that of independent particles, without local fields or spin–orbit coupling. The free electrons' damping isn't calculated, but taken as 0.1 eV. The transitions between bands are smeared by 0.1 eV, and their lifetimes, which would smooth peaks and dips, are left out.", "A reflectance is a flat surface's at normal incidence, and the colour is that of its mirror reflection in daylight. They and ε are means over polarisations. The film is free-standing and has that mean ε, and the sunlight is AM1.5G. The sphere is far smaller than the wavelength, and a value for a range is a mean over photon energy.", "The lowest plasmon is taken as the first energy at which ε₁ rises through zero with an ε₂ under 2, or under 5 if that zero is sharp. The strongest peak of energy loss can lie far higher. Over 8 eV ε₁ often grazes zero, so the plasmon can be many eV wide, and another zero could have counted. Its energy hasn't been tested against measurement."], "values": {"unscreened_plasma_energy_of_free_electrons_eV": 4.8, "least_unscreened_plasma_energy_over_polarisations_eV": 3.43, "polarisation_of_plasmon_and_onset": "along b", "lowest_plasmon_eV": 13.34, "interband_onset_eV": null, "reflectance_percent": {"450 nm": 56, "550 nm": 55, "633 nm": 57, "650 nm": 57}, "permittivity_at_633_nm": {"ε1": -1.3, "ε2": 22}, "interband_ε2": {"0.5 eV": 84, "0.75 eV": 61, "1 eV": 46, "1.25 eV": 33, "1.5 eV": 26, "2 eV": 21, "3 eV": 16, "5 eV": 11}, "plasmonic_quality_−ε1/ε2_at_633_nm": 0.06, "colour_CIELAB": {"L*": 79, "a*": 1, "b*": 0, "C*": 1}, "sunlight_absorbed_by_an_opaque_piece_percent": 37, "daylight_through_a_10_nm_film_percent": 21, "width_of_hyperbolic_range_eV": 0.0, "absorption_of_a_small_sphere_in_water_um2_per_um3": {"400 to 700 nm": 13, "700 to 1350 nm": 4.4}, "mean_interband_ε2_from_800_to_2500_nm": 48}, "structure": {"cell": {"a": 4.419, "b": 3.454, "c": 9.311}, "sites": [["Nb", "2e", 0.25, 0, 0.1195], ["Nb", "2f", 0.25, 0.5, 0.8748], ["Pd", "2e", 0.25, 0, 0.6308], ["In", "2f", 0.25, 0.5, 0.3798]], "relaxed_in": "r²SCAN", "starting_structure": "a calculated one from the Alexandria database"}, "ground_state": {"method": "r²SCAN", "program": "dft", "energy_above_hull_meV_per_atom": 0, "magnetic_order": "none"}, "notes_on_the_results": {"notes": ["The free electrons' plasma energy is 4.80 eV (5.2 along a, 5.5 along b and 3.4 along c). The plasmon is given for light polarised along b, where the crystal conducts best. That polarisation's ε₁ first rises through zero at 3.49 eV, but with an ε₂ of 14 that is too damped to count as a plasmon. The lowest zero that is sharp, or has little loss, is the plasmon at 13.34 eV.", "For light polarised along b, the ε₂ of the transitions between bands is already over 1 at 0.3 eV, the lowest energy that is looked at, so no onset is given. A clear window, in which it stays under 1 just above the plasmon, is looked for only where the plasmon lies under 5 eV.", "At 633 nm, by axis, ε is −4.2 + 19i along a, −1.4 + 22i along b and 1.6 + 25i along c.", "The absorption of a small sphere of it in water has no strong, clear peak between 0.5 and 5 eV, but rises to 47 μm² per μm³ by 5 eV. The sphere's plasmon needs ε₁ near −3.5 and a small ε₂.", "From 0.97 eV to 2.58 eV, ε₁ is negative for one polarisation and positive for another, and that is the widest of several such stretches. But to count as hyperbolic it has to be larger in size than ε₂ in both, and no such range is 0.05 eV wide. Within that stretch it comes nearest at 2.40 eV, where ε is 3.2 + 20i along a, −3.6 + 20i along b and −0.04 + 21i along c."]}, "run_times": {"this_property": ["r²SCAN single point with independent-particle optics (8 atoms, 440 k-points, 73 empty bands): 36 min on 4 vCPUs (AMD EPYC)."]}}